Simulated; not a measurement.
{"formula": "CuZrF6·4H2O", "space_group": "P2_1/c", "property": "relaxed structure and formation energy", "method": {"name": "r²SCAN+rVV10", "program": "dft", "known_error": "On molecular and organic crystals with hydrogen in our tests, none with a Hubbard U, it put 14 formation energies 0.1 eV per atom below their measured enthalpies, and made volumes 5% too small, on average. Its competing phases and elements may have used any of our builds. Put on one zero, their energies agreed within 0.13 meV per atom in nine of ten, but about one magnetic run in fifty ended in another state."}, "notes": ["The hull is built from a list of measured and predicted phases of these elements, in the same method. Most of those were relaxed by a learned potential and then loosely by DFT, which in a few left the potential's cell as it was.", "In our tests the cohesive energies of 22 transition metals missed by 0.4 eV per atom on average, and a compound carries its elements' errors in proportion.", "The formation energy leaves out zero-point energy, which matters with so much hydrogen.", "A label such as O1 counts that element's sites, in the structure's order.", "Our list of phases has no other structure of this formula, so none was compared.", "Without a U, the gap in r²SCAN+rVV10 of a compound with moments on an open d shell can be several times too narrow.", "r²SCAN+rVV10 can choose the wrong magnetic order, or give one to a crystal that really has none."], "caution": "Some of these results are doubtful; see the notes after them.", "values": {"formation_energy_eV_per_atom": -1.955, "energy_above_hull_meV_per_atom": 8, "cohesive_energy_eV_per_atom": 4.23, "band_gap_eV": 1.66, "gap_is_direct": true, "least_direct_gap_eV": 1.66, "density_g_per_cm3": 2.9, "volume_Å3_per_atom": 9.75, "magnetic_order": "ferromagnetic", "kind_of_order_is_decided_in_this_method": false, "net_moment_μB_per_formula_unit": 1.0, "dimensions_of_bonding": 1, "is_polar": false, "nearest_neighbours_Å": {"O–H": 0.98, "H–F": 1.67, "Cu–O": 1.96, "Zr–F": 1.99}, "neighbours": {"Cu": "4 O (2 at 1.96 and 2 at 1.98 Å) and 2 F at 2.24 Å [CuO₄F₂ octahedron, uneven bonds, angles 85 to 95°]", "Zr": "6 F (2 at 1.99 and 4 at 2.03 Å) [ZrF₆ octahedron]", "O1 and O2": "2 H at 0.98 Å (106° apart) and 1 Cu at 1.96 to 1.98 Å", "H1 and H3": "1 O at 0.98 Å, facing 1 F at 1.77 Å (O–H···F 167 to 173°)", "H2 and H4": "1 O at 0.98 Å, facing 1 F at 1.67 to 1.72 Å (O–H···F 171 to 176°)", "F1": "1 Zr at 1.99 Å and 1 Cu at 2.24 Å (Zr–F–Cu 146°)", "F2": "2 H at 1.72 and 1.77 Å (bonded to other atoms) and 1 Zr at 2.03 Å", "F3": "1 H at 1.67 Å (bonded to another atom) and 1 Zr at 2.03 Å"}, "lowest_mixture_of_other_formulas": [{"formula": "Cu3Zr2F14·16H2O", "space_group": "P2_1/c", "share_of_atoms": 0.67, "formation_energy_eV_per_atom": -1.649, "structure_is_from": "the Materials Project"}, {"formula": "(H3O)2ZrF6", "space_group": "C2/c", "share_of_atoms": 0.15, "formation_energy_eV_per_atom": -2.29, "structure_is_from": "the Materials Project"}, {"formula": "ZrF4", "space_group": "P2_1/c", "share_of_atoms": 0.1, "formation_energy_eV_per_atom": -4.088, "structure_is_from": "the Materials Project"}, {"formula": "Cu(OH)F", "space_group": "P2_1/c", "share_of_atoms": 0.08, "formation_energy_eV_per_atom": -1.331, "structure_is_from": "the Materials Project"}], "energy_above_that_mixture_meV_per_atom": 8}, "structure": {"cell": {"a": 5.457, "b": 9.867, "c": 7.473, "beta": 104.26}, "sites": [["Cu", "2a", 0, 0, 0], ["Zr", "2d", 0.5, 0, 0.5], ["O", "4e", 0.1179, 0.1596, 0.8887], ["O", "4e", 0.2491, 0.6214, 0.4302], ["H", "4e", 0.2139, 0.22, 0.9843], ["H", "4e", 0.2214, 0.1485, 0.7995], ["H", "4e", 0.2252, 0.6322, 0.2968], ["H", "4e", 0.238, 0.7125, 0.4796], ["F", "4e", 0.2574, 0.0617, 0.2704], ["F", "4e", 0.2375, 0.6245, 0.0626], ["F", "4e", 0.3825, 0.1553, 0.6363]], "relaxed_in": "r²SCAN+rVV10", "before_relaxation": {"source": "a calculated one from the Materials Project", "space_group": "P2_1/c", "cell": {"a": 5.802, "b": 10.032, "c": 7.634, "beta": 102.1}, "sites": [["Cu", "2a", 0, 0, 0], ["Zr", "2d", 0.5, 0, 0.5], ["O", "4e", 0.1246, 0.1567, 0.8877], ["O", "4e", 0.243, 0.6213, 0.4428], ["H", "4e", 0.2143, 0.2209, 0.9736], ["H", "4e", 0.216, 0.1442, 0.793], ["H", "4e", 0.2421, 0.6365, 0.3149], ["H", "4e", 0.2419, 0.7099, 0.5008], ["F", "4e", 0.2499, 0.0351, 0.2793], ["F", "4e", 0.2884, 0.6362, 0.0926], ["F", "4e", 0.354, 0.151, 0.6222]]}}, "notes_on_the_results": {"notes": ["DFT reaches this structure both by itself and after a learned potential has taken the relaxation's first steps. No distortion of lower symmetry was looked for, except any that an order of spins or orbitals brings, so the crystal may be unstable against one.", "The lowest orders that were compared lie within 1 meV per magnetic atom of each other, so in this method the crystal would order only below about 10 K, if at all, unless other pairs of spins couple more strongly.", "Through its 4 O and 2 F, Cu shares corners with 2 Zr. Through its 6 F, Zr shares corners with 2 Cu.", "The strongest bonds, judged by their lengths, form chains, and the shortest contact between those is H–F at 1.67 Å. Between atoms other than H it is O–F at 2.64 Å.", "The formation energy is relative to fcc Cu, ω-Zr (lower in r²SCAN+rVV10 than its usual form), O₂ molecules, H₂ molecules and F₂ molecules.", "The relaxed crystal is itself among the listed phases, one from the Materials Project, and the Materials Project or the COD lists a sample in its space group.", "The magnetic order is undecided, since the lowest states are too close to rank with confidence.", "The gap depends on the order: in r²SCAN+rVV10 and on the same k-points, another state, with opposed spins and no net moment, has a gap that is 0.08 eV wider.", "The band gap is direct, at the zone-boundary point k = (0.5, 0, 0). Both edges of the gap belong to the minority spin. The conduction bands are as low at the zone-boundary point k = (0.5, 0.5, −0.5), to within 0.01 eV. Here k is in the reciprocal axes of the conventional cell."]}, "run_times": {"relaxation_and_ground_state": ["The learned potential PET-MAD, first guess at the structure, which DFT may not use (40 atoms): 15 s on 4 vCPUs (Intel Xeon).", "r²SCAN+rVV10 single point, 20 runs (spin-polarised): from 8 s (40 atoms, 20 k-points, light settings) to 40 s (80 atoms, 10 k-points, light settings) on 16 vCPUs, summing to 6.6 min.", "r²SCAN+rVV10 single point (40 atoms, 20 k-points, light settings): 17 s on 4 vCPUs (AMD EPYC).", "r²SCAN+rVV10 relaxation, 9 runs (spin-polarised): from 13 s (40 atoms, 20 k-points, 2 steps) to 2.2 min (80 atoms, 16 k-points, 11 steps) on 16 vCPUs (AMD EPYC), summing to 7.7 min.", "r²SCAN+rVV10 single point with band energies, 2 runs (40 atoms, 112 k-points, spin-polarised): 36 s (bands at 31 k-points) and 53 s (bands at 79 k-points) on 16 vCPUs (AMD EPYC).", "Together these used 4.2 vCPU-hours."]}}